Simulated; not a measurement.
{"formula": "Ho2Pd2In", "space_group": "P4/mbm", "property": "plasma frequency and Fermi velocity", "method": {"name": "r²SCAN", "program": "Our DFT code and BoltzTraP2 26.3.1", "known_error": "In our tests on 28 metals, its plasma frequencies missed the measured ones by 13% in the median and were mostly too high, most of all in the magnets Fe and FeSn, at 1.7 and 2.6 times the measured."}, "notes": ["BoltzTraP2 interpolated the bands from 1620 irreducible k-points. The sums over the Fermi surface are at 300 K, without spin–orbit coupling. The plasma frequency is Drude's, unscreened. All electrons are taken to have one mean free path λ, which isn't calculated. Correlations that make electrons heavier are left out.", "The remaining notes are on the crystal's structure and ground state.", "Ho is calculated as trivalent, with its 4f electrons held in the core, so their moment and levels are left out. Its PAW file is pslibrary's, regenerated with an added f projector that was set by agreement with VASP."], "caution": "The crystal's structure or ground state is in some doubt; see the notes after the results.", "structure": {"cell": {"a": 7.675, "c": 3.642}, "sites": [["Ho", "4g", 0.1736, 0.6736, 0], ["Pd", "4h", 0.372, 0.872, 0.5], ["In", "2b", 0, 0, 0.5]], "relaxed_in": "r²SCAN", "starting_structure": "a calculated one from the Materials Project"}, "values": {"plasma_frequency_eV": 3.75, "rms_fermi_velocity_1e5_m_per_s": 4.94, "resistivity_times_mean_free_path_1e-16_ohm_m2": 19.0, "lowest_plasma_frequency_eV": 3.33, "highest_plasma_frequency_eV": 4.48, "resistivity_times_mean_free_path_along_best_axis_1e-16_ohm_m2": 14.7, "resistivity_times_mean_free_path_along_worst_axis_1e-16_ohm_m2": 22.2}, "ground_state": {"method": "r²SCAN", "program": "our DFT code", "energy_above_hull_meV_per_atom": 0, "magnetic_order_without_4f_moments": "none"}, "notes_on_the_results": {"notes": ["The plasma frequency is 3.33 eV in the ab plane and 4.48 along c, with a root mean square of 3.75. On their own k-mesh, these sums have 0.47 states per eV and atom at the Fermi level.", "The resistivity times λ is 22.2 × 10⁻¹⁶ Ω m² in the ab plane and 14.7 along c, with a harmonic mean of 19.0.", "The remaining notes are on the crystal's structure and ground state.", "Learned potentials relaxed some other structures of this formula and put them higher, and DFT didn't calculate them, so one may still be lower."]}, "run_times": {"this_property": ["Our DFT code, r²SCAN single point with band energies (10 atoms, 275 k-points, bands at 48 k-points): 20 s on 4 vCPUs (AMD EPYC).", "Our DFT code, r²SCAN single point with band energies, 9 runs (10 atoms, 275 k-points): from 13 s (bands at 110 k-points) to 45 s (bands at 320 k-points) on 16 vCPUs, summing to 3.2 min.", "BoltzTraP2, band interpolation and Boltzmann transport, 5 runs (10 atoms, 8 bands): from 6 s (48 irreducible k-points) to 25 s (1,620 irreducible k-points) on 4 vCPUs (AMD EPYC), summing to 53 s.", "Together these used 57 vCPU-minutes."]}}